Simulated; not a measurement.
{"formula": "Ca2AgAu3Ge4", "space_group": "P-4m2", "property": "Bader charges", "method": {"name": "r²SCAN, with Bader's analysis of the density", "program": "our DFT code", "known_error": "In our tests on over 100 crystals, our DFT code's and VASP's mean charges of an element differed by 0.01 e in the median, and by about 0.3 e at most, in perchlorates, where our DFT code's match a calculation with all the electrons."}, "notes": ["Sites are numbered by element in the order of the structure's list, and are given only where an element's atoms differ by 0.05 e or more.", "A Bader charge is not an oxidation state: in a salt it's usually smaller, and in an alloy it also counts how the atoms share the space.", "Our own script averages the atoms' charges, and gives any maximum of the density on a bond between two like atoms of a non-metal or metalloid to those atoms.", "Electrons between the atoms, as in an electride, count as an atom's unless the density has a maximum there.", "The values leave out spin–orbit coupling."], "values": {"mean_charges_e": {"Ca": 1.46, "Ag": -0.22, "Au": -0.95, "Ge": 0.04}, "charges_of_unlike_sites_e": {"Au1": -0.78, "Au2": -1.03, "Ge1": 0.19, "Ge2": 0.19, "Ge3": -0.11}, "mean_basin_volumes_Å3": {"Ca": 14.6, "Ag": 20.1, "Au": 26.0, "Ge": 19.6}}, "structure": {"cell": {"a": 4.338, "c": 10.92}, "sites": [["Ca", "2g", 0, 0.5, 0.2418], ["Ag", "1a", 0, 0, 0], ["Au", "1b", 0.5, 0.5, 0], ["Au", "2g", 0, 0.5, 0.6364], ["Ge", "1c", 0.5, 0.5, 0.5], ["Ge", "1d", 0, 0, 0.5], ["Ge", "2g", 0, 0.5, 0.8635]], "relaxed_in": "r²SCAN", "starting_structure": "a calculated one from the Alexandria database"}, "ground_state": {"method": "r²SCAN", "program": "our DFT code", "energy_above_hull_meV_per_atom": 75, "magnetic_order": "none"}, "run_times": {"this_property": ["Our DFT code, r²SCAN single point with Bader charges (10 atoms, 432 k-points): 36 s on 4 vCPUs (AMD EPYC)."]}}